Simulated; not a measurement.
{"formula": "Li3Sr3Ni4N4", "space_group": "Immm", "property": "surface energy and work function", "of": {"face": "(1 0 3)", "termination": "half a plane of Li, with LiSr at 0.50 Å beneath it as cut"}, "method": {"name": "r²SCAN on a slab", "program": "dft", "known_error": "In our r²SCAN tests on four faces of Fe and Ni, work functions were 0.25 to 1.0 eV too low, and Fe's mean surface energy matched measurement; other magnets' are untested."}, "notes": ["The slab was started in the crystal's magnetic order, and no other was tried at the face.", "The surface stress is rough: in our test on one face of a metal, it went from 0.8 to 1.9 N/m with the mesh and the thickness.", "The cut leaves half of one plane on each side, and a face that ends in a whole plane can have very different values.", "The cut breaks 11.1 Sr–Ni (3.13 to 3.32 Å), 8.3 Li–Ni (2.65 to 2.66 Å), 5.6 Sr–N (2.63 to 2.79 Å) and 4.2 Li–N (2.00 to 2.01 Å) bonds per nm², for the two new faces together.", "The slab is bare and stoichiometric. A learned potential (PET-OMat) chose its cut and starting positions, from which r²SCAN relaxed it. A reconstruction may have been missed, and no other thickness was tried."], "caution": "Some of these results are doubtful; see the notes after them.", "structure": {"cell": {"a": 4.014, "b": 6.988, "c": 16.68}, "sites": [["Li", "2a", 0, 0, 0], ["Li", "4j", 0.5, 0, 0.1159], ["Sr", "2c", 0.5, 0.5, 0], ["Sr", "4i", 0, 0, 0.2817], ["Ni", "8l", 0, 0.2502, 0.1196], ["N", "4i", 0, 0, 0.12], ["N", "4j", 0.5, 0, 0.3836]], "relaxed_in": "r²SCAN", "starting_structure": "a calculated one from the Materials Project", "slab": {"atoms": 112, "thickness_A": 13.0, "surface_cell": {"a": 10.86, "b": 13.98, "gamma": 71.2}}}, "values": {"surface_energy_J_per_m2": 0.82, "work_function_eV": 2.03, "tensile_surface_stress_averaged_over_directions_N_per_m": 1.0, "outer_atoms_move_out_from_slab_middle_A": {"Li": 0.07}}, "ground_state": {"method": "r²SCAN", "program": "dft", "energy_above_hull_meV_per_atom": 0, "magnetic_order": "antiferromagnetic", "kind_of_order_is_decided_in_this_method": false}, "notes_on_the_results": {"notes": ["Those differ slightly, which adds to the error of any difference between the runs, and can by itself fail a check.", "The final run leaves forces of up to 0.23 eV/Å, so the slab isn't fully relaxed.", "Another cut of this face, which the learned potential puts about as low or lower, wasn't calculated to the end or failed a check.", "The remaining notes are on the crystal's structure and ground state.", "The magnetic order is undecided, since the lowest states are too close to rank with confidence. DFT often gives a metal weak moments that the real one lacks, so this one's may not be real."]}, "run_times": {"this_property": ["The learned potential PET-OMat, first guess at the structure, which DFT may not use (28 atoms): 13 s on 4 vCPUs (AMD EPYC).", "The learned potential PET-OMat, screening and relaxations of candidate slabs, 5 runs: from 10 s (at most 96 atoms) to 7.2 min (at most 96 atoms, 8 faces) on 16 vCPUs (AMD EPYC), summing to 18 min.", "r²SCAN relaxation in a fixed cell, 2 runs (spin-polarised, cell with vacuum): 2.6 min (56 atoms, 25 k-points, 4 steps) and 39 min (84 atoms, 12 k-points, 5 steps) on 16 vCPUs (AMD EPYC).", "r²SCAN relaxation in a fixed cell (112 atoms, 12 k-points, spin-polarised, cell with vacuum, 7 steps): 37 min on 32 vCPUs (AMD EPYC).", "r²SCAN single point (56 atoms, 49 k-points, spin-polarised, cell with vacuum): 15 min on 16 vCPUs (AMD EPYC).", "r²SCAN single point, 7 runs (spin-polarised): from 2.6 min (28 atoms, 392 k-points) to 38 min (84 atoms, 24 k-points, cell with vacuum) on 16 vCPUs, summing to 1.7 h.", "r²SCAN relaxation in a fixed cell, with its SCF unconverged (84 atoms, 12 k-points, spin-polarised, cell with vacuum): 42 min on 16 vCPUs (AMD EPYC).", "r²SCAN relaxation in a fixed cell, 2 runs (12 k-points, spin-polarised, cell with vacuum): 2.1 h (112 atoms, 7 steps) and 3.9 h (84 atoms, 6 steps) on 32 vCPUs.", "Together these used 269 vCPU-hours.", "These runs were for 5 cuts of its faces together."]}}